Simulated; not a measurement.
{"formula": "BaCuSb", "space_group": "I4_1md", "property": "band gap", "method": {"name": "HSE06, without phonons or spin–orbit coupling, but for the values that name the coupling", "program": "dft", "known_error": "In our tests on 80 compounds of Cu or Ag, HSE06 missed the measured gap by 0.35 eV on average, and was usually too narrow."}, "notes": ["HSE06's band edges were sought on its k-mesh, at points where the ground state's bands lie at or near their edges, and where its own levels pointed to a narrower gap. So a place that symmetry doesn't fix is usually taken from those bands, and is only rough.", "The change that spin–orbit coupling makes to the gap is from HSE06 made self-consistent with it.", "Coordinates of k are in the reciprocal axes of the conventional cell."], "caution": "The crystal's structure or ground state is in some doubt; see the notes after the results.", "values": {"band_gap_eV": 0.78, "gap_type": "indirect", "valence_top_at": "near k = (0.18, 0.02, 0)", "conduction_bottom_at": "Γ", "least_direct_gap_eV": 0.83, "least_direct_gap_at": "Γ", "band_gap_with_spin_orbit_eV": 0.73, "least_direct_gap_with_spin_orbit_eV": 0.78}, "structure": {"cell": {"a": 4.653, "c": 15.781}, "sites": [["Ba", "4a", 0, 0, 0], ["Cu", "4a", 0, 0, 0.4142], ["Sb", "4a", 0, 0, 0.582]], "relaxed_in": "r²SCAN+rVV10", "starting_structure": "a calculated one from the Alexandria database"}, "ground_state": {"method": "r²SCAN+rVV10", "program": "dft", "energy_above_hull_meV_per_atom": 40, "band_gap_eV": 0.36, "band_gap_with_spin_orbit_eV": 0.33, "magnetic_order": "none"}, "notes_on_the_results": {"notes": ["At their nearest, the two edges' k-points lie 0.24 Å⁻¹ apart.", "The coupling changes the ground state's gap by at most a third, and on average narrows its direct gaps by under a third of the least one, so the bands are taken not to be inverted by it.", "The remaining notes are on the crystal's structure and ground state.", "The crystal lies 40 meV per atom above another structure of this formula, one from the Materials Project in space group P6_3/mmc."]}, "run_times": {"this_property": ["HSE06 single point with band energies (6 atoms, 147 k-points, bands at 7 k-points): 50 s on 16 vCPUs (Intel Xeon).", "HSE06+SOC single point with band energies (6 atoms, 147 k-points, bands at 2 k-points): 94 s on 32 vCPUs (Intel Xeon).", "Together these used 63 vCPU-minutes."]}}